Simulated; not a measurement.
{"formula": "Ca2Ir2In3", "space_group": "C2/m", "property": "electric field gradients and quadrupole couplings", "method": {"name": "r²SCAN", "program": "dft", "known_error": "These runs use's own PAW data, which differ from the ground state's."}, "notes": ["The gradients are for atoms at rest. Vzz is the tensor's principal value of largest size. A coupling is the size of eQVzz/h, for the isotope's tabulated quadrupole moment Q (Stone, IAEA, INDC(NDS)-0833, 2021). A site's number counts its element's sites in the structure's order.", "Spin–orbit coupling is left out, which can move the gradients at and beside Ir and In. In our tests it moved some heavy elements' by next to nothing, and Bi's in Bi₂Se₃ by over half.", "At Ca, In1 and In2, a coarser mesh of k-points may change the gradient by up to a quarter, or by 0.04 × 10²¹ V/m² where it is small."], "structure": {"cell": {"a": 10.438, "b": 4.288, "c": 7.581, "beta": 113.21}, "sites": [["Ca", "4i", 0.3491, 0, 0.2122], ["Ir", "4i", 0.3699, 0, 0.7965], ["In", "2a", 0, 0, 0], ["In", "4i", 0.1367, 0, 0.4506]], "relaxed_in": "r²SCAN", "starting_structure": "a calculated one from the Open Quantum Materials Database"}, "values": {"sites": {"Ca": {"Vzz_1e21_V_per_m2": -3.61, "asymmetry": 0.28, "isotope": "43Ca", "quadrupole_coupling_size_MHz": 3.57, "highest_NQR_line_MHz": 0.758}, "Ir": {"Vzz_1e21_V_per_m2": -20.7, "asymmetry": 0.74, "Vzz_axis": "towards a neighbouring In", "isotope": "191Ir", "quadrupole_coupling_size_MHz": 408, "highest_NQR_line_MHz": 222}, "In1": {"Vzz_1e21_V_per_m2": 24.6, "asymmetry": 0.58, "isotope": "115In", "quadrupole_coupling_size_MHz": 458, "highest_NQR_line_MHz": 74.3}, "In2": {"Vzz_1e21_V_per_m2": -12.3, "asymmetry": 0.48, "isotope": "115In", "quadrupole_coupling_size_MHz": 230, "highest_NQR_line_MHz": 37.6}}}, "ground_state": {"method": "r²SCAN", "program": "dft", "energy_above_hull_meV_per_atom": 36, "magnetic_order": "none"}, "notes_on_the_results": {"notes": ["By Löwdin's projections in the DFT code, Ir's d orbitals hold 8.29 electrons, and dxy + dx²−y² − (dxz + dyz)/2 − dz² is +0.11, with z along the axis of Vzz. These counts move charge from anions to cations, so they compare only between sites with like neighbours, and to about 0.03 electron. A positive imbalance makes Vzz more positive, but uneven p orbitals, which aren't counted, often outweigh it.", "The gradient at Ir is less sure than the known error says."]}, "run_times": {"this_property": ["r²SCAN single point with electric field gradients (7 atoms, 2,800 k-points): 98 s on 16 vCPUs (Intel Xeon).", "r²SCAN single point with electric field gradients on a coarser k-mesh as a check (7 atoms, 1,323 k-points): 2.0 min on 4 vCPUs (Intel Xeon).", "r²SCAN single point (7 atoms, 576 k-points): 10 s on 16 vCPUs (AMD EPYC).", "Together these used 37 vCPU-minutes."]}}